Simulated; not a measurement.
{"formula": "CsCaF3", "space_group": "Pm-3m", "property": "point defect", "of": {"defect": "Mn on Ca's site"}, "method": {"name": "r²SCAN supercell at one k-point, searched from several starting structures in PBEsol, corrected for its size, and set against HSE06's band edges", "program": "VASP 6.6.1, with our DFT code for the band edges and the permittivity, and pydefect 0.10.1 for the correction", "known_error": "Twenty-nine levels of Ti to Cu, nearly all in tetrahedral semiconductors, were 0.2 eV from measured ones on average, but both in gaps of over 3.5 eV were 0.8 too high; formation energies were 0.5 eV off for Schottky and Frenkel pairs, nearly all in halides, and a like calculation of neutral oxygen vacancies was 0.8 eV off."}, "notes": ["Only the nearest neighbours are listed, so longer bonds may be left out.", "The remaining notes are on the crystal's structure and ground state.", "The gap of a halide in r²SCAN is typically 25 to 35% too narrow, by our tests."], "caution": "Some of these results are doubtful; see the notes after them.", "values": {"stable_charges": null, "transition_levels": null, "formation_energy_with_fermi_level_at_valence_band_top_eV": null, "formation_energy_with_fermi_level_in_mid_gap_eV": null}, "structure": {"cell": {"a": 4.517}, "sites": [["Cs", "1a", 0, 0, 0], ["Ca", "1b", 0.5, 0.5, 0.5], ["F", "3c", 0, 0.5, 0.5]], "relaxed_in": "r²SCAN", "starting_structure": "a calculated one from the Materials Project"}, "ground_state": {"method": "r²SCAN", "program": "our DFT code", "energy_above_hull_meV_per_atom": 0, "magnetic_order": "none"}, "notes_on_the_results": {"notes": ["Charges from +3 to −3 were calculated, in a supercell of 50 atoms whose images lie 10.1 Å apart. There, at one mean-value k-point, away from Γ, VASP relaxed 42 defect structures with PBEsol, and then, with r²SCAN, the best at each charge that the defect held. A relaxation stops, often at its first step in the second functional, once it is predicted to gain under 4 meV more in the first or 8 meV in the second, and that gain is counted. One that runs out of steps may have up to 50 meV left. The size correction (after Kumagai and Oba) uses a static permittivity of 8.1.", "The band edges are HSE06's, by our DFT code, 9.2 eV apart. Aligned by the mean electrostatic potential, HSE06's valence-band top lies 1.04 eV below r²SCAN's, and its conduction-band bottom 0.16 eV above r²SCAN's, whose gap is 8.04 eV with the supercell's settings. Unless it is said below, a deep level stays put while those edges move, so its depth changes by that edge's shift.", "The defect's levels aren't settled, since at a charge of −3 the whole cell rearranged. Started from the same rearrangement, the perfect supercell gains nothing that matters in PBEsol, so the rearrangement is the defect's own, and reaches too far for this cell.", "The study goes on without counting those runs of the defect, so none of the numbers below is settled. As the Fermi level rises through the gap, the defect's charge goes from +2 to +1, then 0. (+2/+1) lies 2.69 eV above the valence-band top and 6.55 eV below the conduction-band bottom. (+1/0) lies 3.95 eV above the valence-band top and 5.29 eV below the conduction-band bottom.", "At a charge of +2, with three unpaired electrons and 95% of the atoms' spin on one Mn, it has 6 F at 1.83 Å, where Ca had 6 F at 2.26 Å. At a charge of +1, with four unpaired electrons and 96% of the atoms' spin on one Mn, it has 6 F at 1.89 to 2.15 Å, where Ca had 6 F at 2.26 Å. At a charge of 0, with five unpaired electrons and 97% of the atoms' spin on one Mn, it has 6 F at 2.17 Å, where Ca had 6 F at 2.26 Å.", "Formation energy, not settled: −0.15 eV with the Fermi level in mid-gap (−6.79 eV at the valence-band top and −0.15 eV at the conduction-band bottom), under the conditions of growth that favour the defect most, with chemical potentials, counted from the elements at 0 K, of 0.00 eV for Mn and −3.78 eV for Ca, in equilibrium with solid Cs₂CaMnF₆ (structure by analogy). Where the energy is below zero, the defect would form until it had moved the Fermi level.", "At a charge of +1 the defect can capture an electron from the conduction-band bottom, which frees 5.29 eV. Its luminescence isn't settled, since its levels aren't, so these numbers are only for information. The atoms then move, by 3.4 amu^½ Å in mass-weighted distance, and give 2.50 eV to phonons, so the emission peaks at 2.79 eV. Of that relaxation, 0.65 eV is the correction for the cell's size, mostly for the ions' polarisation beyond it. The motion and its forces are only those within the cell. By the forces that set off that motion, the phonons' mean energy is 58 meV, and so the Huang–Rhys factor is 43. That makes the band 0.90 eV wide at half its height in the cold, and 1.00 eV at 300 K. The two states' parabolas cross 0.78 eV up, which is the classical barrier to capture without light. Any error in HSE06's gap passes into these energies.", "At a charge of +3 and −3 at least one starting structure didn't settle, or rearranged the whole cell, and is left out. Where Mn has a partly filled d or f shell, its levels are less sure, since r²SCAN misplaces such a shell.", "These further numbers aren't settled. Another state at a charge of −3 isn't counted, since the whole cell rearranged. If it is counted, then by r²SCAN's own states, at +3, +2, +1, 0, −1, −2 and −3, the uncounted state at a charge of −3 misses being stable by 0.60 eV."]}, "run_times": {"this_property": ["Our DFT code, r²SCAN single point (5 atoms, 5×5×5 k-mesh): 4 s on 4 vCPUs (Intel Xeon).", "Our DFT code, HSE06 single point with band energies (5 atoms, 54 k-points, bands at 1 k-point): 6 s on 16 vCPUs (AMD EPYC).", "Our DFT code, r²SCAN single point with band energies (5 atoms, 256 k-points, bands at 4 k-points): 5 s on 4 vCPUs (Intel Xeon).", "Our DFT code, r²SCAN DFPT Γ-point phonons, permittivity and Born charges with their ground state (5 atoms, 5×5×5 k-mesh, further k-points of its own for the field's response): 15 s on 4 vCPUs (AMD EPYC).", "pydefect, finite-size charge corrections, 44 runs: 1 to 3 s each on 4 vCPUs, summing to 96 s.", "Its runs, timed or not, include those on the perfect crystal, and any on an element, but not those behind its hull of competing phases."]}}